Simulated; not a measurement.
{"formula": "ZnCr3(SO4)6", "space_group": "R3", "property": "magnetic ground state among collinear orders", "method": {"name": "r²SCAN+U (U = 1 eV on Cr)", "program": "dft", "known_error": "On oxides and halides with a U in our tests, it told rightly whether a magnet has a net moment or is an antiferromagnet in 158 of 184, missed measured ordered moments by 0.3 μB on average, and gave an order to 10 of 11 that really have none. Its competing phases and elements may have used one too. Put on one zero, their energies agreed within 0.13 meV per atom in nine of ten, but about one magnetic run in fifty ended in another state."}, "notes": ["The moments are spins alone, and a site's is that within a sphere whose radius is about 0.4 of its atom's shortest bond.", "A label such as Cr1 counts that element's sites, in the structure's order.", "The polarisation is averaged over about 0.1 eV."], "caution": "Some of these results are doubtful; see the notes after them.", "structure": {"cell": {"a": 8.155, "c": 22.097}, "sites": [["Zn", "3a", 0, 0, -0.0019], ["Cr", "3a", 0, 0, 0.2072], ["Cr", "3a", 0, 0, 0.4946], ["Cr", "3a", 0, 0, 0.7007], ["S", "9b", 0.0009, 0.7098, 0.1006], ["S", "9b", 0.0529, 0.3779, 0.2681], ["O", "9b", 0.047, 0.8315, 0.4438], ["O", "9b", 0.0854, 0.8602, 0.7505], ["O", "9b", 0.0869, 0.8526, 0.0536], ["O", "9b", 0.1421, 0.6874, 0.825], ["O", "9b", 0.1478, 0.4611, 0.2101], ["O", "9b", 0.1619, 0.4669, 0.9302], ["O", "9b", 0.1853, 0.4255, 0.6138], ["O", "9b", 0.1992, 0.4441, 0.317]], "relaxed_in": "r²SCAN+U (U = 1 eV on Cr)", "starting_structure": "a calculated one from the Materials Project"}, "values": {"magnetic_order": "ferromagnetic", "kind_of_order_is_decided_in_this_method": true, "net_moment_μB_per_formula_unit": 8.0, "magnetisation_T": 0.22, "site_moments_μB": {"Cr1": 2.4, "Cr2": 2.28, "Cr3": 2.17}, "spin_polarisation_at_fermi_level_percent": 100, "whole_band_gap_of_the_insulating_spin_eV": 3.78, "list_of_orders": [{"order": "parallel spins", "energy_meV_per_magnetic_atom": 0}, {"order": "spins opposed in none of the Cr2–Cr3 pairs at 4.56 Å, 1/3 of the Cr1–Cr2 pairs at 4.82 Å, 1/3 of the Cr2–Cr3 pairs at 5.48 Å and 1/3 of the Cr1–Cr3 pairs at 6.07 Å", "energy_meV_per_magnetic_atom": 8.0}, {"order": "spins opposed in none of the Cr2–Cr3 pairs at 4.56 Å, 1/3 of the Cr1–Cr2 pairs at 4.82 Å, 1/3 of the Cr2–Cr3 pairs at 5.48 Å and 2/3 of the Cr1–Cr3 pairs at 6.07 Å", "energy_meV_per_magnetic_atom": 9.8}, {"order": "spins opposed in all of the Cr2–Cr3 pairs at 4.56 Å, none of the Cr1–Cr2 pairs at 4.82 Å, none of the Cr2–Cr3 pairs at 5.48 Å and none of the Cr1–Cr3 pairs at 6.07 Å", "energy_meV_per_magnetic_atom": 23}]}, "ground_state": {"method": "r²SCAN+U", "program": "dft", "energy_above_hull_meV_per_atom": 18}, "notes_on_the_results": {"notes": ["By their coarse meshes of k-points, the list's energies can be several meV off.", "This is the lowest state found from 22 collinear starts. The list's distances and energies, per Cr, are from rougher runs with fewer k-points, on the structure relaxed from parallel spins. An order that turns over less often, as with two layers up and two down, lies closer to parallel spins, at +8.0 meV per Cr in the rougher runs, but isn't counted as the best other state. The list leaves out further states, from +9.9 up.", "The electrons with a U may settle in several states, and this is the lowest that a search found in this cell.", "The ground state's Fermi level lies about 0.1 eV below a gap of about 2.7 eV, with 1 hole between them for every 34 atoms. A functional without exact exchange, or a high symmetry, can spread out a carrier that the real crystal traps. It is a half-metal, with its gap in the minority spin.", "The crystal comes out as a metal with its U, which suits insulators: a U favours moments, and an order of charges or orbitals that would open a gap can be missed."]}}